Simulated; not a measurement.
{"formula": "Sr2OTe", "space_group": "Cmcm", "property": "spin–orbit splittings at the band edges", "method": {"name": "r²SCAN with spin–orbit coupling", "program": "dft", "known_error": "In our tests on 11 semiconductors with no atom heavier than tellurium, r²SCAN's split-off energies were typically 5% under the measured ones (in Carrier and Wei, arXiv:cond-mat/0403409), while its gaps are usually too narrow, and its spin splittings have had only one test against measurement (Sakano et al., arXiv:1205.3005)."}, "notes": ["The bands, and so the gap, were made self-consistent with spin–orbit coupling, with no atom moved.", "The crystal has an inversion, which with time reversal keeps every level twofold, so no band's spins are split.", "The remaining notes are on the crystal's structure and ground state.", "The gap in r²SCAN+rVV10 is typically 20 to 30% too narrow, by our tests."], "caution": "The crystal's structure or ground state is in some doubt; see the notes after the results.", "values": {"r²SCAN_gap_without_the_coupling_eV": 2.07, "r²SCAN_gap_with_the_coupling_eV": 1.99, "valence_top_at": "Γ", "conduction_bottom_at": "Γ", "valence_spin_splitting_meV": 0, "valence_spin_splitting_coefficient_α_eV_Å": 0, "conduction_spin_splitting_meV": 0, "conduction_spin_splitting_coefficient_α_eV_Å": 0}, "structure": {"cell": {"a": 4.262, "b": 14.696, "c": 7.168}, "sites": [["Sr", "4a", 0, 0, 0], ["Sr", "4c", 0, 0.313, 0.25], ["O", "4c", 0, 0.892, 0.25], ["Te", "4c", 0, 0.63, 0.25]], "relaxed_in": "r²SCAN+rVV10", "starting_structure": "a calculated one from the Open Quantum Materials Database"}, "ground_state": {"method": "r²SCAN+rVV10", "program": "dft", "energy_above_hull_meV_per_atom": 97, "magnetic_order": "none"}, "notes_on_the_results": {"notes": ["Without the coupling, neither edge is a threefold level that lies clear of the other bands, so no split-off energy is given.", "The remaining notes are on the crystal's structure and ground state.", "Another structure of this formula, one built by analogy with a form of Ba₂OTe, in space group P4/nmm, lies 96 meV per atom below the crystal."]}, "run_times": {"this_property": ["r²SCAN single point, 2 runs (8 atoms): 9 s (48 k-points) and 14 s (162 k-points) on 4 vCPUs (AMD EPYC).", "r²SCAN single point with band energies, 2 runs (8 atoms, 48 k-points): 6 s (bands at 4 k-points) and 16 s (bands at 71 k-points) on 4 vCPUs (AMD EPYC).", "r²SCAN+SOC single point with band energies (8 atoms, 48 k-points, with a search for the band edges over many further k-points): 10 s on 16 vCPUs (AMD EPYC).", "Together these used 5.7 vCPU-minutes."]}}